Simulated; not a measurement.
{"formula": "KCaCd2F8", "space_group": "Pmmm", "property": "effective masses", "method": {"name": "r²SCAN without spin–orbit coupling or phonons, as the bare bands' conductivity masses, averaged over each edge's carriers at 300 K", "program": "The DFT code and BoltzTraP2 26.3.1", "known_error": "We have no test on magnets or on bands as narrow as its holes', whose masses depend strongly on the functional, and whose real carriers often hop as small polarons."}, "notes": ["A carrier's mass is the harmonic mean over directions.", "The distance to the next band is the least at one k-point, among the states within 0.1 eV of the edge.", "A density-of-states mass is that of one band with both spins which would hold as many carriers.", "The moments are held in their order, which a real crystal may have lost at 300 K. Another order, even of nearly the same energy, can halve or double a heavy mass.", "Values are capped at 50 mₑ. A heavier mass is only rough, and the interpolation's noise can make it far too light.", "Coordinates of k are in the reciprocal axes of the conventional cell.", "The remaining notes are on the crystal's structure and ground state.", "Where the moments lie on non-metals, the gap in r²SCAN can be far narrower than a hybrid functional's.", "r²SCAN can choose the wrong magnetic order, or give one to a crystal that really has none."], "caution": "Some of these results are doubtful; see the notes after them.", "structure": {"cell": {"a": 3.718, "b": 5.562, "c": 8.33}, "sites": [["K", "1a", 0, 0, 0], ["Ca", "1c", 0, 0, 0.5], ["Cd", "2t", 0.5, 0.5, 0.2769], ["F", "2o", 0.5, 0.328, 0], ["F", "2p", 0.5, 0.2495, 0.5], ["F", "4u", 0, 0.2574, 0.2678]], "relaxed_in": "r²SCAN", "starting_structure": "a calculated one from the Alexandria database"}, "values": {"electron_mass_mₑ": 2.7, "electron_masses_by_direction_mₑ": {"along b": 1.3, "along a": 3.1, "along c": "over 50"}, "electron_density_of_states_mass_mₑ": 2.7, "effective_density_of_conduction_states_at_300_K_per_cm3": 1.1e+20, "conduction_bottom_at": "zone-boundary point k = (0, 0.5, 0)", "distance_to_the_next_conduction_band_of_its_spin_eV": 4.68, "distance_to_the_conduction_bottom_of_the_other_spin_eV": 4.01, "hole_mass_mₑ": 5.1, "hole_masses_by_direction_mₑ": {"along b": 2.9, "along a": 4.2, "along c": "over 50"}, "hole_density_of_states_mass_mₑ": 8.0, "effective_density_of_valence_states_at_300_K_per_cm3": 5.6e+20, "valence_top_at": "Γ", "distance_to_the_next_valence_band_of_its_spin_eV": 0.0, "distance_to_the_valence_top_of_the_other_spin_eV": 0.01}, "ground_state": {"method": "r²SCAN", "program": "dft", "energy_above_hull_meV_per_atom": 50, "magnetic_order": "ferromagnetic", "kind_of_order_is_decided_in_this_method": false}, "notes_on_the_results": {"notes": ["Electrons, whose edge lies at the zone-boundary point k = (0, 0.5, 0): 1.27 mₑ along b, 3.06 along a and 5400 along c, with a harmonic mean of 2.69. Their density-of-states mass, that of one band with both spins which would hold as many carriers as all their valleys do, is 2.71 mₑ. At the edge's own wavevector, the next band of its spin lies 5.07 eV higher. Among the states within 0.1 eV of the edge, that vertical distance falls to about 4.68 eV. The other spin's edge lies about 4.01 eV higher.", "Holes, whose edge lies at Γ: 2.91 mₑ along b, 4.25 along a and 110 along c, with a harmonic mean of 5.10. Their density-of-states mass, that of one band with both spins which would hold as many carriers as all their valleys do, is 7.96 mₑ. At the edge's own wavevector, the next band of its spin lies 0.09 eV lower. Among the states within 0.1 eV of the edge, that vertical distance falls to zero. The other spin's edge lies about 0.01 eV lower.", "The gap of these bands, 0.79 eV, is well under HSE06's, 2.53, so their edges may be other states than the real ones, or have other shapes.", "The remaining notes are on the crystal's structure and ground state.", "The magnetic order is undecided, since the lowest states are too close to rank with confidence.", "The gap depends on the order: in r²SCAN and on the same k-points, another state, with opposed spins and no net moment, has a gap that is 0.17 eV wider."]}, "run_times": {"this_property": ["r²SCAN single point with band energies, 5 runs (12 atoms, 240 k-points, spin-polarised): from 15 s (bands at 320 k-points) to 34 s (bands at 256 k-points) on 16 vCPUs, summing to 1.9 min.", "BoltzTraP2, band interpolation and Boltzmann transport (12 atoms, 11 bands, 564 irreducible k-points): 7 s on 4 vCPUs (AMD EPYC).", "Together these used 31 vCPU-minutes."]}}